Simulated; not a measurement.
{"formula": "PbAl2Cl8", "space_group": "C2/c", "property": "Bader charges", "method": {"name": "r²SCAN+rVV10, with Bader's analysis of the density", "program": "our DFT code", "known_error": "In our tests on over 100 crystals, our DFT code's and VASP's mean charges of an element differed by 0.01 e in the median, and by about 0.3 e at most, in perchlorates, where our DFT code's match a calculation with all the electrons."}, "notes": ["A Bader charge is not an oxidation state: in a salt it's usually smaller, and in an alloy it also counts how the atoms share the space.", "Our own script averages the atoms' charges, and gives any maximum of the density on a bond between two like atoms of a non-metal or metalloid to those atoms.", "The values leave out spin–orbit coupling.", "The remaining notes are on the crystal's structure and ground state.", "Without spin–orbit coupling, the gap in r²SCAN+rVV10 of a halide of Tl or Pb is typically about 10% too narrow.", "With spin–orbit coupling a gap in r²SCAN+rVV10 is usually too narrow, so it needn't be nearer the real one than the gap without."], "caution": "The crystal's structure or ground state is in some doubt; see the notes after the results.", "structure": {"cell": {"a": 16.411, "b": 8.975, "c": 11.045, "beta": 132.28}, "sites": [["Pb", "4e", 0, 0.0351, 0.25], ["Al", "8f", 0.0983, 0.2678, 0.0532], ["Cl", "8f", 0.0676, 0.1732, 0.6205], ["Cl", "8f", 0.1499, 0.2552, 0.2913], ["Cl", "8f", 0.111, 0.4821, -0.0073], ["Cl", "8f", 0.1933, 0.1063, 0.0454]], "relaxed_in": "r²SCAN+rVV10", "starting_structure": "a calculated one from the Alexandria database"}, "values": {"mean_charges_e": {"Pb": 1.37, "Al": 2.46, "Cl": -0.79}, "mean_basin_volumes_Å3": {"Pb": 24.5, "Al": 4.5, "Cl": 33.3}}, "ground_state": {"method": "r²SCAN+rVV10", "program": "our DFT code", "energy_above_hull_meV_per_atom": 20, "magnetic_order": "none"}, "notes_on_the_results": {"notes": ["The remaining notes are on the crystal's structure and ground state.", "The crystal's relaxation moved far from the starting structure.", "Started from a learned potential's guess instead, DFT relaxes the crystal into another form, with space group C2/c and 28.29 Å³ per atom, which is 16 meV per atom lower.", "The crystal lies 20 meV per atom above another structure of this formula, one built by analogy with a form of SrAl₂Cl₈, in space group P2/c."]}, "run_times": {"this_property": ["Our DFT code, r²SCAN+rVV10 single point with Bader charges (22 atoms, 72 k-points): 30 s on 16 vCPUs (Intel Xeon)."]}}